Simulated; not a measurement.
{"property": "XPS core-level shifts at a defect", "host": "monoclinic HfO₂", "formula": "HfO2", "space_group": "P2_1/c", "defect": "C on a site of O next to W on a site of Hf", "symbol": "C_O–W_Hf(+2)", "charge": 2, "series": ["Core-level shifts of C in monoclinic HfO₂", "Core-level shifts of W in monoclinic HfO₂", "Core-level shifts of the host's atoms around a guest on a site of O next to W on a site of Hf in monoclinic HfO₂"], "method": "Every value is calculated by DFT, and not measured, in the plane-wave PAW program VASP 6.6.1. The cell has 144 sites, on a lattice from r²SCAN in our DFT code, with one mean-value k-point, a cutoff of 410 eV and the PAW files C, Hf_sv_GW, O and W_sv. The start is the lowest state of this charge in an earlier search of many sites, shapes and spins, in r²SCAN and HSE06. Its relaxation is in the meta-GGA r²SCAN, as a closed shell. That state's bonds, charges and core levels are used to choose at most three atoms, within 5.5 Å of the defect. On that structure, r²SCAN, the screened hybrid HSE06 and the GGA PBEsol give each one's binding energy as the difference of two total energies (ΔSCF), without and with a whole core hole. Its electron leaves the cell, the valence electrons relax, and the atoms and the other core electrons are held. The hole has no spin, and there is no spin–orbit coupling. Such an energy holds a constant of the PAW file, so only its shift is given, from a reference in the same supercell. Our own code aligns each cell with the perfect one by its far atoms' core levels, and takes out the potential of a charged defect's images, as Kumagai and Oba's point charges (Phys. Rev. B 89, 195205) in the crystal's calculated static permittivity. Bader charges are from critic2, with the smooth valence density summed in the whole density's basins, so they can differ from all-electron ones. The warm-ups start from neutral atoms' density, which in a charged cell draws a harmless warning from VASP's mixer (BRMIX).", "definitions": "A positive shift is to a higher binding energy. It's that between two peaks of one sample, with one Fermi level, in the limit of few defects. A defect that moves the Fermi level also moves all the peaks together, which isn't counted. A charged defect's own potential is counted, with no screening by free carriers or by a nearby defect of the other sign. The initial-state part is from the Kohn–Sham core level in the ground state, and the screening part is the rest, which is negative where the electrons screen the hole better than at the reference. The final state is the one that an SCF with a closed shell reached, and there are no satellites, widths or intensities. Few atoms lie beside a dilute defect, so a shift doesn't show that its peak could be seen. A small v is a vacancy.", "lab_check": "This method missed its lab check, whose mark was a mean miss of 25%. On 36 shifts of a host's atom with one or two known bonds changed, r²SCAN's mean miss was 0.63 eV, or 56% of the measured shifts' mean size (59% in HSE06 and 52% in PBEsol). Of the 34 that were measured at 0.3 eV or more, it gave 33 the right sign and 1 almost no shift, but it gave the smaller shift of Si–H in silicon the wrong sign. All are lines of O, C, Si, Ge or As, so no metal's line was checked, and none was measured at a lone defect in a bulk crystal. They are of the same bond at a surface, at an interface or in a film, where its strain, screening and charge differ. Our shift was too large in 13 of the 14 where our defect was charged (mostly O–H), and too small in 15 of the 22 where it was neutral. On 6 shifts between two forms of a guest, mostly in heavily doped or implanted samples, r²SCAN's mean miss was 2.55 eV (89%), with every sign right. Most of that miss is from two shifts in SiO₂ between forms of opposite charge, which it made about 2.5 times too large.", "known_error": "In our tests in r²SCAN, a cell about twice as large moved 35 shifts at 16 charged defects by a mean 0.02 eV (1.5% of their mean size) and at most 0.08, and 12 shifts at 6 neutral ones by a mean 0.04 eV (6%) and at most 0.15, at a deep defect in silicon. A cutoff of 600 eV with harder PAW files for the light elements moved 20 shifts by a mean 0.01 eV (0.7%). Like atoms' core levels in the perfect cells differ by up to 0.04 eV, and mostly by under 0.01, so a shift of under 0.1 eV means little. Searching 61 defects again, with three times the random moves, found a lower state at 7 of their 183 stable charges (4%).", "lines": [{"line": "C 1s", "atom": "C1", "which": "the defect's own C", "neighbours_in_r²SCAN": "1 O at 1.48 Å, 1 W at 1.88 Å and 1 Hf at 2.33 Å", "Bader_charge_in_r²SCAN_e": -0.43, "against": "the line of C_i(+4) in the same crystal", "shift_eV": {"r²SCAN": -7.75, "HSE06": -7.68, "PBEsol": -7.32}, "agreement_between_methods": "The three methods agree on the sign. They span 0.43 eV, or 6% of their mean size.", "parts_in_r²SCAN_eV": {"initial_state": -6.29, "screening": -1.46}, "alignment_and_images_included_in_r²SCAN_eV": -0.41, "reference_sites_in_r²SCAN": [{"neighbours": "4 O at 1.39 to 1.43 Å and 4 Hf at 2.61 to 2.81 Å", "Bader_charge_e": 2.1}]}, {"line": "W 4f", "atom": "W2", "which": "the defect's own W", "neighbours_in_r²SCAN": "1 C at 1.88 Å and 6 O at 1.99 to 2.14 Å", "Bader_charge_in_r²SCAN_e": 2.52, "against": "the line of W_Hf(+2) in the same crystal", "shift_eV": {"r²SCAN": -2.08, "HSE06": -2.39, "PBEsol": -1.86}, "agreement_between_methods": "The three methods agree on the sign. They span 0.53 eV, or 25% of their mean size.", "parts_in_r²SCAN_eV": {"initial_state": -2.04, "screening": -0.04}, "alignment_and_images_included_in_r²SCAN_eV": 0.01, "reference_sites_in_r²SCAN": [{"neighbours": "7 O at 1.87 to 2.19 Å", "Bader_charge_e": 3.05}]}, {"line": "O 1s", "atom": "O3", "which": "the O whose bonds the defect changes most, or one of several such, which is on or near a site of its own, 1.5 Å from the nearest part of the defect", "neighbours_in_r²SCAN": "1 C at 1.48 Å, 1 W at 2.14 Å and 2 Hf at 2.23 to 2.24 Å", "Bader_charge_in_r²SCAN_e": -1.15, "against": "the line of O on the same kind of site in the perfect crystal", "shift_eV": {"r²SCAN": 2.61, "HSE06": 2.71, "PBEsol": 2.56}, "shift_from_the_mean_line_of_all_its_sites_eV": {"r²SCAN": 2.37, "HSE06": 2.45, "PBEsol": 2.32}, "agreement_between_methods": "The three methods agree on the sign. They span 0.15 eV, or 6% of their mean size.", "parts_in_r²SCAN_eV": {"initial_state": 2.78, "screening": -0.17}, "alignment_and_images_included_in_r²SCAN_eV": 0.36, "reference_sites_in_r²SCAN": [{"share": 0.5, "neighbours": "4 Hf at 2.14 to 2.25 Å", "Bader_charge_e": -1.35, "shift_from_the_mean_eV": 0.24}, {"is_this_atom's": true, "share": 0.5, "neighbours": "3 Hf at 2.04 to 2.14 Å", "Bader_charge_e": -1.29, "shift_from_the_mean_eV": -0.24}]}], "structure_in_r²SCAN": {"shape": "One C lies 0.78 Å from a 3-fold site of O, with 1 O at 1.48 Å, 1 W at 1.88 Å and 1 Hf at 2.33 Å. One W lies on a 7-fold site of Hf, with 1 C at 1.88 Å and 6 O at 1.99 to 2.14 Å. Those two atoms are 1.88 Å apart. The site of O that holds C is of kind 2 of 2, which has 3 Hf at 2.04 to 2.14 Å in the perfect crystal.", "largest_force_eV_per_Å": 0.03, "triplet_above_the_closed_shell_at_this_structure_and_k_point_eV": 1.3, "nearest_and_most_shifted_atoms": {"columns": "atom, x, y and z (Å from the defect's middle), Bader charge (e), and initial-state shift (eV; C 1s, Hf 4f, O 1s and W 4f) from its own site in the perfect crystal, or for one of the defect's own atoms from its reference", "rows": ["C1 0.595 0.729 0.049 -0.43 -6.29", "W2 -0.594 -0.729 -0.048 +2.52 -2.04", "O3 0.498 0.314 1.467 -1.15 +2.78", "O4 -1.108 -2.092 -1.400 -1.28 +0.98", "O5 1.087 -1.840 0.343 -1.25 +0.71", "O6 -2.014 0.385 0.983 -1.30 +0.86", "O7 -1.462 0.334 -1.616 -1.30 +1.14", "O8 -1.471 -2.129 1.238 -1.30 +0.73", "Hf9 2.513 1.985 -0.376 +2.59 +0.27", "O10 3.126 0.458 0.966 -1.33 +0.38", "O11 1.283 3.478 0.287 -1.28 +0.32", "Hf12 -0.064 1.580 -2.682 +2.63 +0.62", "O13 1.654 2.542 -2.237 -1.30 +0.54", "Hf14 -0.931 1.583 2.629 +2.66 +0.68", "Hf15 2.059 -1.115 2.158 +2.65 +0.63", "O16 -1.085 3.036 -1.410 -1.35 +0.45"]}, "references": {"C_i(+4)": "One C lies between the sites, with 4 O at 1.39 to 1.43 Å and 4 Hf at 2.61 to 2.81 Å. Of the host's other atoms, these have drawn apart: Hf–O from 2.14 to 2.90 Å, O–Hf from 2.16 to 2.97 Å and Hf–O from 2.14 to 2.81 Å.", "W_Hf(+2)": "One W lies on a 7-fold site of Hf, with 7 O at 1.87 to 2.19 Å."}, "primitive_cell_Å": ["5.1136 0.0000 -0.0068", "0.0000 5.1816 0.0000", "-0.8647 0.0000 5.2237"], "supercell_matrix": [[-1, 2, -1], [1, 2, 1], [2, -1, -1]], "nearest_image_Å": 12.4}, "run_times": ["r²SCAN relaxation in VASP, with core levels and a triplet's single point, 3 runs (144 to 145 atoms): 564 to 991 s each on 16 vCPUs (AMD EPYC, Intel Xeon).", "r²SCAN relaxation of the perfect cell in VASP, with core levels and Bader charges (144 atoms): 341 s on 16 vCPUs (AMD EPYC).", "r²SCAN single point in VASP, and its Bader charges in critic2, 4 runs (144 to 145 atoms): 242 to 367 s each on 16 vCPUs (AMD EPYC, Intel Xeon).", "r²SCAN single points without a core hole and with each, in VASP, from a semilocal warm-up, 4 runs (144 to 145 atoms): 415 to 932 s each on 16 vCPUs (AMD EPYC, Intel Xeon).", "HSE06 single point without a core hole, in VASP, from a semilocal warm-up, 4 runs (144 to 145 atoms): 1,089 to 2,085 s each on 16 vCPUs (AMD EPYC, Intel Xeon).", "HSE06 single point with a core hole, in VASP, from a semilocal warm-up, 7 runs (144 to 145 atoms): 1,254 to 1,928 s each on 16 vCPUs (AMD EPYC, Intel Xeon).", "PBEsol single points without a core hole and with each, in VASP, from a semilocal warm-up, 4 runs (144 to 145 atoms): 272 to 611 s each on 16 vCPUs (AMD EPYC).", "PBEsol single point without a core hole, in VASP, from a semilocal warm-up (144 atoms): 222 s on 16 vCPUs (AMD EPYC)."]}